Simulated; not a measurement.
{"formula": "OsI2F2", "space_group": "Cmmm", "property": "band gap", "method": {"name": "HSE06, without phonons or spin–orbit coupling", "program": "dft", "known_error": "In our one test on a magnet of a 4d or 5d metal HSE06's gap was about 2 eV wider than the measured one, and in 44 magnetic insulators of 3d metals it missed by 0.7 eV on average."}, "notes": ["Whether the gap is direct is judged in the zone of the magnetic cell, which is twice as large as the crystal's primitive cell and folds its bands.", "Spin–orbit coupling, which is left out, may change this gap.", "The remaining notes are on the crystal's structure and ground state.", "The magnetic orders were compared without spin–orbit coupling, which is strong on Os, and can change which is lowest.", "r²SCAN+rVV10 can choose the wrong magnetic order, or give one to a crystal that really has none."], "caution": "The crystal's structure or ground state is in some doubt; see the notes after the results.", "values": {"band_gap_eV": 1.66, "gap_type": "direct", "least_direct_gap_eV": 1.66, "band_gap_with_spin_orbit_eV": null}, "structure": {"cell": {"a": 7.823, "b": 7.543, "c": 3.955}, "sites": [["Os", "2a", 0, 0, 0], ["I", "4j", 0, 0.2401, 0.5], ["F", "4g", 0.2441, 0, 0]], "relaxed_in": "r²SCAN+rVV10", "starting_structure": "a calculated one from the Open Quantum Materials Database"}, "ground_state": {"method": "r²SCAN+rVV10", "program": "dft", "energy_above_hull_meV_per_atom": 0, "band_gap_eV": 0.77, "band_gap_with_spin_orbit_eV": 0.74, "magnetic_order": "antiferromagnetic"}, "notes_on_the_results": {"notes": ["HSE06 with spin–orbit coupling isn't set up here for magnets. The change that the coupling makes in r²SCAN+rVV10 would leave a gap of 1.63 eV, but what it does to this partly filled shell there needn't hold in HSE06.", "The remaining notes are on the crystal's structure and ground state.", "A non-collinear magnetic order, of which none was calculated, is likely to be lower.", "By the formula's charges, its Os has four 5d electrons, and in an octahedron spin–orbit coupling usually leaves such an ion with no moment (J = 0). So the real crystal may well have no moments on Os, and no order of them. In our tests K₂OsBr₆ and Ba₂YIrO₆ kept their moments even with the coupling, though both are really non-magnetic (Warzanowski et al., doi:10.1103/PhysRevB.108.125120, 2023; and Hammerath et al., arXiv:1707.06027, 2017)."]}, "run_times": {"this_property": ["HSE06 single point with band energies (10 atoms, 32 k-points, bands at 1 k-point, spin-polarised): 10 s on 16 vCPUs (Intel Xeon)."]}}